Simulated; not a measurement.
{"formula": "Tl2MnZr2Te6", "space_group": "C2/m", "property": "orbital make-up of the electronic states", "method": {"name": "r²SCAN+rVV10, with Löwdin's projections of the states", "program": "our DFT code", "known_error": "In our tests on 61 crystals, our DFT code and VASP agreed within 0.05 eV on a centre and 1 point on a share nine times in ten, but another choice of orbitals often changes a share by 10 to 60% of itself, and typically moves a centre by 0.1 eV, or by 0.3 for an early metal's d and 0.7 for a metal's p."}, "notes": ["Our DFT code projects the states on free atoms' orbitals, made orthogonal by Löwdin's method, and our own script averages over energy, so counts and shares are approximate.", "A shell's centre is the mean energy of the middle 80% of its filled states, over all its element's atoms, and its marks are the means around their 10% and 90% points. Its count includes its share of the bonds, so a formally empty shell has one too.", "The shares of the highest filled and the lowest empty state are means over any states that are degenerate with them. Those within 0.3 eV can differ, since a flatter band nearby can outweigh that state.", "The rest of the states lies in shells that aren't named, such as most elements' outer s, or in no orbital, as between the atoms. Most metals' empty p shells aren't projected on, so their neighbours' counts and shares take in part of that weight.", "These states are calculated without spin–orbit coupling, which would split Te 5p and Tl 6p, and could mix or swap the make-up of the band edges.", "The remaining notes are on the crystal's structure and ground state.", "The ground state's band edges weren't searched for again with spin–orbit coupling, so its gap with that may be too wide. The ground state's two gaps alone don't show whether spin–orbit coupling has inverted the bands.", "Without a U, the gap in r²SCAN+rVV10 of a compound with moments on an open d shell can be several times too narrow.", "With spin–orbit coupling a gap in r²SCAN+rVV10 is usually too narrow, unless the bands are inverted, so it needn't be nearer the real one than the gap without.", "r²SCAN+rVV10 can choose the wrong magnetic order, or give one to a crystal that really has none."], "structure": {"cell": {"a": 7.149, "b": 12.369, "c": 8.45, "beta": 106.6}, "sites": [["Tl", "4g", 0, 0.1679, 0], ["Mn", "2c", 0, 0, 0.5], ["Zr", "4h", 0, 0.331, 0.5], ["Te", "4i", 0.2661, 0, 0.2947], ["Te", "8j", 0.2387, 0.1643, 0.7079]], "relaxed_in": "r²SCAN+rVV10", "starting_structure": "a calculated one from the Alexandria database"}, "values": {"filled_shells": {"Tl 6s": {"electrons_per_atom": 1.9, "centre_eV": -5.26, "lower_mark_eV": -6.8, "upper_mark_eV": -1.6}, "Tl 6p": {"electrons_per_atom": 1.1, "centre_eV": null, "lower_mark_eV": null, "upper_mark_eV": -1.4}, "Mn 3d": {"electrons_per_atom": 5.4, "centre_eV": -3.41, "lower_mark_eV": -4.1, "upper_mark_eV": -1.6}, "Zr 4d": {"electrons_per_atom": 2.8, "centre_eV": -2.84, "lower_mark_eV": null, "upper_mark_eV": -1.2}, "Te 5s": {"electrons_per_atom": 1.8, "centre_eV": -11.11, "lower_mark_eV": -11.9, "upper_mark_eV": -9.0}, "Te 5p": {"electrons_per_atom": 4.5, "centre_eV": -2.62, "lower_mark_eV": -4.6, "upper_mark_eV": -0.9}}, "shares_within_0.3_eV_of_the_valence_band_top_percent": {"Te 5p": 75, "Zr 4d": 8, "Tl 6s": 7, "Mn 3d": 6, "Tl 6p": 2, "Te 5s": 1, "the rest": 2}, "shares_within_0.3_eV_of_the_conduction_band_bottom_percent": {"Zr 4d": 70, "Te 5p": 12, "Mn 3d": 5, "Tl 6p": 3, "Te 5s": 1, "the rest": 9}, "shares_of_the_highest_filled_state_percent": {"Te 5p": 70, "Tl 6s": 17, "Zr 4d": 7, "Mn 3d": 3, "the rest": 2}, "shares_of_the_lowest_empty_state_percent": {"Zr 4d": 73, "Te 5p": 7, "Tl 6p": 5, "Mn 3d": 3, "Te 5s": 1, "the rest": 11}}, "ground_state": {"method": "r²SCAN+rVV10", "program": "our DFT code", "energy_above_hull_meV_per_atom": 31, "magnetic_order": "antiferromagnetic"}, "notes_on_the_results": {"notes": ["Part of Tl 6p lies far down, among the s bands, which pull its lower mark down to −11.3 eV, and can pull its centre too, which comes out at −4.85 eV, so neither is given as a value.", "Part of Zr 4d lies far down, among the s bands, which pull its lower mark down to −7.5 eV, so that isn't given as a value.", "Energies are from the valence-band top, and states are counted down to −12 eV, or −17 for Tl 6s, Tl 6p, Zr 4d, Te 5s and Te 5p. A shell may have gaps between its marks, so its centre is a mean and needn't be a level. Weight in a distant band can pull a mark far out, and the centre too."]}, "run_times": {"this_property": ["Our DFT code, r²SCAN+rVV10 single point with density of states (22 atoms, 60 k-points, 280-point k-mesh for the density of states, spin-polarised): 2.6 min on 16 vCPUs (AMD EPYC)."]}}